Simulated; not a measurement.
{"formula": "Nb5Mo4Ru", "space_group": "P4/mmm", "property": "electric field gradients and quadrupole couplings", "method": {"name": "r²SCAN", "program": "dft", "known_error": "In our tests on 74 crystals, 83 quadrupole couplings of various elements lay typically 10% from the measured ones, and within 25% four times in five, though small ones can be far off."}, "caution": "Some of these results are doubtful; see the notes after them.", "structure": {"cell": {"a": 3.208, "c": 16.068}, "sites": [["Nb", "1a", 0, 0, 0], ["Nb", "2g", 0, 0, 0.2017], ["Nb", "2g", 0, 0, 0.4002], ["Mo", "2h", 0.5, 0.5, 0.1001], ["Mo", "2h", 0.5, 0.5, 0.3021], ["Ru", "1d", 0.5, 0.5, 0.5]], "relaxed_in": "r²SCAN", "starting_structure": "a calculated one from the Alexandria database"}, "values": {"sites": null}, "ground_state": {"method": "r²SCAN", "program": "dft", "energy_above_hull_meV_per_atom": 18, "magnetic_order": "none"}, "notes_on_the_results": {"notes": ["The gradients are for atoms at rest. Vzz is the tensor's principal value of largest size, in 10²¹ V/m², and η its asymmetry. C_Q is the size of eQVzz/h, for ⁹³Nb, which has spin 9/2 and Q = −320 mb (Stone, IAEA, INDC(NDS)-0833, 2021). A site's number counts its element's sites in the structure's order. None is given as a value, since a gradient at Nb didn't settle.", "The gradient at Nb1 didn't settle, since its Vzz of about +0.35 changes by 0.30 on a coarser mesh of k-points.", "The gradient at Nb2 didn't settle, since its Vzz of about −0.17 changes by 0.18 on a coarser mesh of k-points.", "The gradient at Nb3 didn't settle, since its Vzz of about −0.02 changes by 0.06 on a coarser mesh of k-points.", "Vzz at other sites: Mo1 −0.13, Mo2 +3.32, Ru −5.47. Vzz at Mo1 is unsure, since it changes much with the k-points.", "At another element's site that isn't called unsure, a coarser mesh of k-points may change the gradient by up to a quarter, or by 0.04 × 10²¹ V/m² where it is small."]}, "run_times": {"this_property": ["r²SCAN single point with electric field gradients, 2 runs (10 atoms): 11 s (1,176 k-points) and 21 s (2,400 k-points) on 16 vCPUs (AMD EPYC)."]}}